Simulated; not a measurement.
{"film": "amorphous Ga–Zn oxide (Ga:Zn = 1:1)", "defect": "one added H", "method": "Plane-wave PAW DFT in VASP 6.6.1, with the potentials In_d, Ga_d_GW, Zn, O and H, at 450 eV, in a periodic amorphous cell of about 72 metal atoms, made self-consistent at the one k-point (¼, ¼, ¼). Each run begins with a rough one in PBEsol, which in a charged cell gives a BRMIX warning, as it starts from neutral atoms. Every run is a single point at a structure that r²SCAN relaxed in our DFT code, in a cell that a learned potential had quenched. A defect's structure is a minimum from a search about one site. It needn't be the lowest there, nor its charge the stable one. The cell has one defect for about 100 O, and a uniform background cancels any charge. Its O are matched to the perfect film's by the least movement, which also names any vacant site, and a distance from the defect is from the nearest of that site and its H. The O K edge is the absorption of X-rays by one O's 1s electron, in the dipole approximation, as the mean of three polarisations. The cell is made self-consistent, without spin, with a whole 1s electron or half of one taken from that O and from the cell, in the meta-GGA r²SCAN or LAK. With that density held, the empty levels are found at four special k-points. A line's energy is its level, plus the cost in total energy of the whole hole in the same functional, plus one constant for each method, which puts crystalline ZnO's highest peak at 537.6 eV, the median of seven published spectra, which span 1.1 eV. Lines are Gaussians, 1 eV wide at half height, and there are no vibrations or excitations of a second electron. Everything is for 528 to 548 eV. The edge is where the cross-section first reaches 0.25 Mb, the mean energy is weighted by it, and a peak is a maximum that stands out by 3% of the highest. An initial-state shift is the depth of r²SCAN's 1s level with no hole, less the mean in the perfect cell. For that, the levels of the half of the atoms that lie furthest from the defect are aligned with the perfect cell's. The O is the hydroxyl's, or at a vacancy the one within 4 Å whose level the vacancy changes most, up or down. It's compared with the O at the same site of the perfect film. A film's spectrum would be the mean over all its O. The initial-state shifts aren't corrected for the charged defect's periodic images or background. In, Ga and Zn count as bonded to O within 2.65, 2.35 and 2.5 Å, and to H within 2.45, 2.2 and 2.25, and H to O within 1.3.", "film's_making": "The film is modelled by 8 cubic, periodic and stoichiometric cells of 162 atoms, with no surface and no hydrogen of their own. A learned potential cooled each from a melt, at 10 K/ps from 1,900 to 700 K, at no pressure. r²SCAN relaxed the cells to zero pressure, though a cube keeps a shear stress of about 1 GPa, and aged them: it put a vacancy (neutral, and +2) or a proton at each O, or a hydride beside each metal atom, relaxed, undid that and relaxed again, and kept any form that was over 0.04 eV lower with no O–O or metal–metal bond. A wider search can still find lower ones. A sputtered or ALD film isn't made so, and its structure may differ.", "known_errors": "At three sites in r²SCAN with a whole hole, a 3×3×3 mesh in place of the four k-points changed the cross-section by 1% on average, and moved the edge and peaks by at most 0.1 eV, though a faint peak can come or go. No larger cell was tried, and no second code has repeated a spectrum.", "lab_check": "Six measured peaks of crystalline β-Ga₂O₃, In₂O₃ and Mg(OH)₂ were compared with our nearest ones. On the scale that we had fixed beforehand, from the highest peaks of ZnO and MgO, r²SCAN's with a whole hole were 1.0 eV off on average, or 30% of the peaks' spacing, which misses our bar of 15%. That matched different peaks of MgO, so after seeing the spectra we set the scale here on ZnO alone. On it the miss is 0.5 eV (15%) with a whole hole in either functional, which is no fresh test. Half a hole does as well on the oxides, but gives no separate first peak in the hydroxide. The heights weren't checked, and we found no measured spectrum of a film like these or of a defect.", "series": "O K edges: added H atoms in amorphous Ga–Zn oxide (Ga:Zn = 1:1)", "cell": {"name": "cell 2, site 102", "atoms_with_no_defect": "Ga36 Zn36 O90", "side_Å": 12.53, "film's_density_g/cm³": 5.17}, "charge": "+1", "hydrogen_is": "a hydroxyl", "atoms_within_4_Å_of_the_defect_or_described_below,_by_their_numbers_in_this_cell,_xyz_in_Å": "H 162: 0.00 0.00 0.00; O 127: -0.42 0.91 0.03; O 111: 0.23 -1.68 0.15; Ga 23: -2.11 0.45 -0.63; Zn 36: -0.48 1.19 2.08; Zn 56: 1.64 1.88 0.09; O 135: 1.58 0.92 1.88; Zn 58: 1.21 -1.19 2.01; Ga 19: -1.55 -2.17 0.46; O 102: -2.69 -0.71 0.66; O 140: -1.96 -0.75 -1.99; O 105: -0.45 -0.62 2.92; O 124: 0.55 0.96 -2.86; O 161: 2.96 0.56 -0.66; Ga 5: 1.15 -2.66 -1.17; Ga 1: -0.50 -0.49 -3.10; O 120: 1.01 -1.59 -2.74; Zn 41: 2.31 0.23 -2.44; O 151: 1.13 3.25 -1.22; O 108: -3.32 1.78 -0.73; O 101: -2.56 1.54 2.42; Zn 45: 3.73 -1.10 0.12; O 82: 3.10 -1.50 1.96; O 131: -1.76 -2.91 2.08", "O": "atom 127", "is": "a hydroxyl's O", "neighbours_(and_how_many_O_each_metal_has)": "Ga at 1.88 Å (4 O), Zn at 2.07 Å (5 O), Zn at 2.27 Å (5 O); H at 1.001 Å", "from_the_defect_Å": 1.0, "in_the_perfect_film": "Ga at 1.79 Å (4 O), Zn at 1.94 Å (5 O), Zn at 1.95 Å (4 O)", "moved_from_there_Å": 0.49, "initial-state_shift_in_r²SCAN_eV": 1.33, "of_which_the_change_from_the_perfect_film_eV": 1.67, "absorption_in_the_perfect_film": {"cross-section_in_Mb_at_every_0.5_eV_from_528_eV": {"r²SCAN, whole hole": "0.00 0.00 0.00 0.00 0.00 0.00 0.03 0.09 0.22 0.43 0.60 0.69 0.74 0.78 0.92 1.12 1.06 0.89 0.84 0.87 0.84 0.79 0.73 0.60 0.45 0.40 0.39 0.38 0.38 0.36 0.36 0.40 0.39 0.36 0.34 0.31 0.31 0.34 0.39 0.40 0.39", "r²SCAN, half a hole": "0.00 0.00 0.00 0.00 0.00 0.01 0.04 0.10 0.22 0.36 0.51 0.64 0.65 0.67 0.86 1.08 1.11 1.03 1.06 1.09 1.09 1.07 0.97 0.79 0.63 0.56 0.52 0.51 0.47 0.44 0.48 0.49 0.45 0.44 0.40 0.37 0.39 0.41 0.43 0.43 0.45", "LAK, whole hole": "0.00 0.00 0.00 0.00 0.00 0.01 0.04 0.11 0.24 0.44 0.60 0.68 0.74 0.78 0.93 1.11 1.03 0.83 0.79 0.84 0.82 0.77 0.71 0.58 0.44 0.39 0.38 0.37 0.36 0.34 0.34 0.38 0.38 0.36 0.34 0.31 0.30 0.33 0.38 0.39 0.39"}, "peaks_in_eV_(and_Mb)": {"r²SCAN, whole hole": "535.6 (1.13), 543.6 (0.40)", "r²SCAN, half a hole": "535.8 (1.12), 538.1 (1.09), 543.3 (0.49)", "LAK, whole hole": "535.6 (1.12), 537.6 (0.84), 543.8 (0.39)"}, "edge_eV": {"r²SCAN, whole hole": 532.08, "r²SCAN, half a hole": 532.13, "LAK, whole hole": 532.04}, "mean_energy_eV": {"r²SCAN, whole hole": 538.6, "r²SCAN, half a hole": 538.98, "LAK, whole hole": 538.56}}, "absorption_with_the_defect": {"cross-section_in_Mb_at_every_0.5_eV_from_528_eV": {"r²SCAN, whole hole": "0.00 0.00 0.00 0.00 0.00 0.00 0.00 0.00 0.00 0.01 0.03 0.11 0.24 0.49 0.72 0.83 0.94 1.02 1.22 1.47 1.46 1.30 1.23 1.19 1.04 0.88 0.74 0.58 0.47 0.41 0.35 0.32 0.33 0.33 0.32 0.33 0.35 0.33 0.31 0.32 0.34", "r²SCAN, half a hole": "0.00 0.00 0.00 0.00 0.00 0.00 0.00 0.00 0.00 0.01 0.03 0.10 0.22 0.38 0.54 0.66 0.68 0.71 0.90 1.13 1.18 1.18 1.33 1.47 1.40 1.26 1.19 1.07 0.97 0.82 0.60 0.50 0.46 0.44 0.43 0.44 0.42 0.38 0.38 0.39 0.42", "LAK, whole hole": "0.00 0.00 0.00 0.00 0.00 0.00 0.00 0.00 0.00 0.00 0.03 0.09 0.21 0.44 0.69 0.82 0.94 1.03 1.21 1.46 1.44 1.26 1.17 1.17 1.07 0.89 0.74 0.59 0.45 0.39 0.35 0.31 0.32 0.32 0.32 0.32 0.34 0.33 0.31 0.31 0.33"}, "peaks_in_eV_(and_Mb)": {"r²SCAN, whole hole": "537.7 (1.50)", "r²SCAN, half a hole": "539.5 (1.47)", "LAK, whole hole": "537.7 (1.49)"}, "edge_eV": {"r²SCAN, whole hole": 534.02, "r²SCAN, half a hole": 534.09, "LAK, whole hole": 534.11}, "mean_energy_eV": {"r²SCAN, whole hole": 539.44, "r²SCAN, half a hole": 540.22, "LAK, whole hole": 539.46}}, "change_from_the_perfect_film_eV": {"edge": {"r²SCAN, whole hole": 1.94, "r²SCAN, half a hole": 1.97, "LAK, whole hole": 2.07}, "mean energy": {"r²SCAN, whole hole": 0.84, "r²SCAN, half a hole": 1.24, "LAK, whole hole": 0.9}}, "run_times": ["r²SCAN ground state, with core levels and field gradients, in VASP, 2 runs (162 to 163 atoms): 400 to 515 s each on 16 vCPUs (Intel Xeon).", "r²SCAN single point with a core hole, and its absorption at that density, in VASP, 2 runs (162 to 163 atoms): 1,448 to 1,547 s each on 16 vCPUs (Intel Xeon).", "r²SCAN single point with half a core hole, and its absorption at that density, in VASP, 2 runs (162 to 163 atoms): 1,542 to 1,833 s each on 16 vCPUs (AMD EPYC).", "LAK single point with a core hole, and its absorption at that density, in VASP, 2 runs (162 to 163 atoms): 1,602 to 1,872 s each on 16 vCPUs (AMD EPYC, Intel Xeon).", "LAK ground state, with core levels and field gradients, in VASP, 2 runs (162 to 163 atoms): 536 to 684 s each on 16 vCPUs (AMD EPYC, Intel Xeon)."]}